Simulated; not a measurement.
{"formula": "SrIn(PO4)2", "space_group": "C2/m", "property": "band gap", "method": {"name": "HSE06, without phonons or spin–orbit coupling", "program": "dft", "known_error": "In our tests HSE06 and r²SCAN disagreed on which magnets are half-metals, as on Co₂MnSi and Co₂FeSi, and we have no test of one spin's gap against measurement."}, "notes": ["HSE06 exaggerates a metal's splitting of the spins, and can make a half-metal of one that really has no such gap, or no moments.", "The calculation keeps the crystal's symmetry, so it could miss a gap that needs orbitals or charges to order, or atoms to pair.", "The remaining notes are on the crystal's structure and ground state.", "r²SCAN can give a metal moments that are too large, or that the real one lacks, and can choose the wrong order."], "caution": "The crystal's structure or ground state is in some doubt; see the notes after the results.", "structure": {"cell": {"a": 8.178, "b": 5.336, "c": 7.594, "beta": 92.59}, "sites": [["Sr", "2a", 0, 0, 0], ["In", "2c", 0, 0, 0.5], ["P", "4i", 0.3716, 0, 0.7227], ["O", "4i", 0.2549, 0, 0.5586], ["O", "4i", 0.2928, 0, 0.901], ["O", "8j", 0.0216, 0.262, 0.2858]], "relaxed_in": "r²SCAN", "starting_structure": "a calculated one from the Alexandria database"}, "values": {"band_gap_eV": 0.0, "gap_of_one_spin_eV": 6.49, "sizes_of_the_largest_moments_within_atomic_spheres_μB": {"O": 0.15}}, "ground_state": {"method": "r²SCAN", "program": "dft", "energy_above_hull_meV_per_atom": 101, "band_gap_eV": 0.0, "magnetic_order": "ferromagnetic", "kind_of_order_is_decided_in_this_method": false}, "notes_on_the_results": {"notes": ["It is a half-metal in HSE06: the majority spin has a gap of 6.49 eV, with the Fermi level about 0.7 eV above the gap's lower edge.", "In r²SCAN it is a half-metal too.", "The remaining notes are on the crystal's structure and ground state.", "The magnetic order is undecided, since a rougher run with opposed spins, which are slight within the atomic spheres, ended near or below parallel spins and wasn't followed up.", "The ground state's Fermi level lies about 0.4 eV below a gap of about 4.7 eV, with 1 hole between them for every 12 atoms. The crystal's carriers and moments are those of holes in its anions' p bands. A functional without exact exchange spreads such holes too far, and so can a hybrid on the same symmetric structure. A real crystal would probably trap them, on single anions or in bonds between two, and not be a magnetic metal."]}, "run_times": {"this_property": ["HSE06 single point with band energies (12 atoms, 108 k-points, bands at 11 k-points, spin-polarised): 56 s on 16 vCPUs (AMD EPYC)."]}}